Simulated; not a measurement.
{"formula": "CuNiCo4S8", "space_group": "F-43m", "property": "electric field gradients and quadrupole couplings", "method": {"name": "r²SCAN", "program": "our DFT code", "known_error": "In our tests on 74 crystals, none a known magnet or with a U, 83 quadrupole couplings lay typically 10% from the measured ones, but small ones can be far off, and in four salts with nearly degenerate d orbitals Fe's Mössbauer splittings were mostly 1.6 to 3 times too large."}, "notes": ["The gradients are for atoms at rest. Vzz is the tensor's principal value of largest size. A coupling is the size of eQVzz/h, for the isotope's tabulated quadrupole moment Q (Stone, IAEA, INDC(NDS)-0833, 2021). A site's number counts its element's sites in the structure's order.", "The gradient at Ni is less sure than the known error says. In our repeats of gradients over 0.3 × 10²¹ V/m² that passed our other checks, our DFT code's and VASP's sizes differed by over a quarter at 17 of 48 sites of Ni and 12 of 44 of Ir, against 4% of all others.", "The remaining notes are on the crystal's structure and ground state.", "Without a U, r²SCAN can turn an insulating sulfide or selenide with moments into a metal, as r²SCAN did GaV₄S₈ in our tests, though most such metals had no gap in HSE06 either."], "caution": "Some of these results are doubtful; see the notes after them.", "structure": {"cell": {"a": 9.388}, "sites": [["Cu", "4a", 0, 0, 0], ["Ni", "4c", 0.25, 0.25, 0.25], ["Co", "16e", 0.6257, 0.6257, 0.6257], ["S", "16e", 0.3849, 0.3849, 0.3849], ["S", "16e", 0.8629, 0.8629, 0.8629]], "relaxed_in": "r²SCAN", "starting_structure": "a calculated one from the Materials Project"}, "values": {"sites": {"Cu": {"Vzz_1e21_V_per_m2": -0.14, "asymmetry": 0.0, "isotope": "63Cu", "quadrupole_coupling_size_MHz": 0.755, "highest_NQR_line_MHz": 0.378}, "Ni": {"Vzz_1e21_V_per_m2": 0.93, "asymmetry": 0.0, "isotope": "61Ni", "quadrupole_coupling_size_MHz": 3.66, "highest_NQR_line_MHz": 1.83}, "Co": {"Vzz_1e21_V_per_m2": -2.68, "asymmetry": 0.04, "Vzz_axis": "along ⟨111⟩", "isotope": "59Co", "quadrupole_coupling_size_MHz": 27.2, "highest_NQR_line_MHz": 5.82}, "S1": {"Vzz_1e21_V_per_m2": 1.37, "asymmetry": 0.0, "isotope": "33S", "quadrupole_coupling_size_MHz": 2.3, "highest_NQR_line_MHz": 1.15}, "S2": {"Vzz_1e21_V_per_m2": 0.23, "asymmetry": 0.64, "isotope": "33S", "quadrupole_coupling_size_MHz": 0.381, "highest_NQR_line_MHz": 0.203}}}, "ground_state": {"method": "r²SCAN", "program": "our DFT code", "energy_above_hull_meV_per_atom": 2, "magnetic_order": "antiferromagnetic"}, "notes_on_the_results": {"notes": ["Among the atoms of Co, Vzz lies along 4 different directions.", "By Löwdin's projections, Co's d orbitals hold 7.77 electrons, and dxy + dx²−y² − (dxz + dyz)/2 − dz² is −0.07, with z along the axis of Vzz. These counts move charge from anions to cations, so they compare only between sites with like neighbours, and to about 0.03 electron. A positive imbalance makes Vzz more positive, but uneven p orbitals, which aren't counted, often outweigh it.", "At Cu, Ni, S1 and S2, a coarser mesh of k-points may change the gradient by up to a quarter, or by 0.04 × 10²¹ V/m² where it is small.", "The gradients are those of the magnetic state, whose order, uneven filling of the orbitals or slight distortion can give a site a gradient or an asymmetry that the structure's symmetry forbids. Where it makes a site's atoms differ, the largest is given. Vzz runs from +1.20 to +1.37 at S1 and from +0.02 to +0.23 at S2. An NQR line leaves out the hyperfine field of that order, which would split it.", "The remaining notes are on the crystal's structure and ground state.", "Only some starts reach its moments, and DFT often gives such a metal moments that the real one lacks, so this one's may not be real."]}, "run_times": {"this_property": ["Our DFT code, r²SCAN single point with electric field gradients, 2 runs (28 atoms, spin-polarised): 67 s (196 k-points) and 1.7 min (256 k-points) on 16 vCPUs (AMD EPYC).", "Our DFT code, r²SCAN single point (28 atoms, 256 k-points, spin-polarised): 2.0 min on 16 vCPUs (AMD EPYC).", "Together these used 77 vCPU-minutes."]}}